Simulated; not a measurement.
{"formula": "BaMg3TiN4", "space_group": "Cm", "property": "point defect", "of": {"defect": "Mg on Ba's site"}, "method": {"name": "HSE06 supercell at one k-point, with the atoms held where r²SCAN left them after a search in PBEsol, and corrected for its size", "program": "VASP 6.6.1, with our DFT code for the band gap and the permittivities, and pydefect 0.10.1 for the correction"}, "notes": ["Charges from +4 to −2 were calculated, in a supercell of 72 atoms whose images lie 11.0 Å apart. There, at one mean-value k-point, away from Γ, VASP relaxed 23 defect structures with PBEsol, and then, with r²SCAN, the best at each charge that the defect held. A relaxation stops, often at its first step in the second functional, once it is predicted to gain under 4 meV more in the first or 8 meV in the second, and that gain is counted. One that runs out of steps may have up to 50 meV left. The size correction (after Kumagai and Oba) uses a static permittivity of 14.8 to 17.2 by axis.", "VASP then ran HSE06 on six of the defect's structures and on the perfect cell, with the atoms held. Those are the states that were stable in r²SCAN or might become so, and the hybrid hasn't tested any other charge. The valence-band top is the perfect cell's highest level, moved by r²SCAN's step from its k-point to the true top, and the gap of 3.3 eV is HSE06's by our DFT code.", "An electron that might trap itself beside it wasn't sought. This Mg has no valence electron left to give once the defect's charge is 0, so at +4 the further holes are on the host's atoms. Only the nearest neighbours are listed, so longer bonds may be left out.", "The remaining notes are on the crystal's structure and ground state.", "The gap in r²SCAN is typically 20 to 30% too narrow, by our tests."], "caution": "Some of these results are doubtful; see the notes after them.", "structure": {"cell": {"a": 11.807, "b": 3.516, "c": 8.434, "beta": 134.28}, "sites": [["Ba", "2a", 0, 0, 0], ["Mg", "2a", 0.1848, 0, 0.5553], ["Mg", "2a", 0.3748, 0, 0.1948], ["Mg", "2a", 0.651, 0, 0.8303], ["Ti", "2a", 0.8204, 0, 0.4572], ["N", "2a", 0.2541, 0, 0.8546], ["N", "2a", 0.4044, 0, 0.6183], ["N", "2a", 0.62, 0, 0.3696], ["N", "2a", 0.7781, 0, 0.1967]], "relaxed_in": "r²SCAN", "starting_structure": "a calculated one, made by putting other elements into a structure from the Materials Project or the Crystallography Open Database and relaxing it with the learned potential PET-OMat"}, "values": {"host_band_gap_eV": 3.33, "stable_charges": null, "transition_levels": [{"charges": "+4/+1", "above_valence_band_eV": null, "below_conduction_band_eV": null}, {"charges": "+1/0", "above_valence_band_eV": null, "below_conduction_band_eV": null}, {"charges": "0/-1", "above_valence_band_eV": null, "below_conduction_band_eV": null}]}, "ground_state": {"method": "r²SCAN", "program": "our DFT code", "energy_above_hull_meV_per_atom": 0, "magnetic_order": "none"}, "notes_on_the_results": {"notes": ["The study in r²SCAN has these doubts. A hole traps itself beside it by 0.23 eV, and in the perfect crystal by 0.18 eV, so the defect hardly binds it, and the energy and levels at a charge of +1 aren't counted. The hybrid ran only on its structures, so a level beside a charge of +1 isn't settled here either.", "As the Fermi level rises through the gap, the defect's charge seems to go from +4 to +1, then 0, then −1. (+4/+1) isn't settled: at a charge of +2, a further electron may well be held like the one before it, but this method can't show by how much. The charge of +1 may not be stable at all, since the state at a charge of +2 may lie lower. (+1/0) isn't settled, and came out 0.29 eV above the valence-band top and 3.04 eV below the conduction-band bottom. (0/−1) isn't settled, and came out 2.94 eV above the valence-band top and 0.39 eV below the conduction-band bottom.", "Counting from the valence-band top, the study from r²SCAN's energies, in the same gap, has (+1/0) at 0.23 eV; (0/−1) at 2.89 eV. That study's energy at a charge of +1 isn't plain r²SCAN's, whose self-interaction tends to spread a carrier. The trapped hole's energy is taken from its orbital, as calculated in the same structure without that carrier. Not all of that study's levels are settled.", "At a charge of 0, it has 4 N at 2.28 to 2.51 Å, 5 Mg at 2.70 to 3.39 Å and 2 Ti at 3.53 Å, where Ba had 8 N at 2.84 to 3.11 Å, 7 Mg at 3.29 to 3.45 Å and 3 Ti at 3.45 Å (of which 2 Mg are now 4.17 Å away, 1 Ti is now 4.04 Å away and 4 N are now 3.58 to 3.75 Å away), and lies 0.9 Å off the site. At a charge of −1, with one unpaired electron and 45% of the atoms' spin on one Mg and two Ti, it has 4 N at 2.23 to 2.99 Å, 5 Mg at 2.69 to 3.06 Å and 1 Ti at 3.53 Å, where Ba had 8 N at 2.84 to 3.11 Å, 7 Mg at 3.29 to 3.45 Å and 3 Ti at 3.45 Å (of which 2 Mg are now 3.85 Å away, 2 Ti are now 3.82 Å away and 4 N are now 3.44 to 3.67 Å away), and lies 0.7 Å off the site. At a charge of +1, with one unpaired electron and 71% of the atoms' spin on one N, it has 4 N at 2.28 to 2.50 Å, 5 Mg at 2.72 to 3.38 Å and 2 Ti at 3.52 Å, where Ba had 8 N at 2.84 to 3.11 Å, 7 Mg at 3.29 to 3.45 Å and 3 Ti at 3.45 Å (of which 2 Mg are now 4.08 to 4.18 Å away, 1 Ti is now 4.04 Å away and 4 N are now 3.59 to 3.76 Å away), and lies 0.9 Å off the site. At a charge of +4, it has 6 N at 2.15 to 2.57 Å, 2 Ti at 2.80 Å and 2 Mg at 3.44 Å, where Ba had 8 N at 2.84 to 3.11 Å, 7 Mg at 3.29 to 3.45 Å and 3 Ti at 3.45 Å (of which 5 Mg are now 3.68 to 4.15 Å away, 1 Ti is now 4.13 Å away and 2 N are now 3.72 Å away), and lies 0.8 Å off the site, and 2 N atoms have moved 1.5 Å towards the defect's site, and two N have formed a bond of 1.29 Å.", "At a charge of +4, HSE06 leaves a force of 1.6 eV/Å, net of any in the perfect cell, on an atom, so that state might gain up to some tenths of an eV by relaxing.", "These further numbers aren't settled. By HSE06's own states, at +4, +3, +1, 0, −1 and −2, (+4/+1) lies 0.03 eV above the valence-band top.", "HSE06 often makes so wide a gap too narrow, by a few tenths of an eV or, in the widest, by over 2 eV, so levels may lie further from one edge or both than is given, and one just inside the true gap may be missed."], "on_the_method": {"known_error": "This sort of defect wasn't checked systematically, but donors' levels deeper than 0.1 eV were 0.3 eV from measured ones on average, and anion vacancies' 0.5 eV."}}, "run_times": {"this_property": ["Our DFT code, r²SCAN single point (9 atoms, 81 k-points): 16 s on 4 vCPUs (Intel Xeon).", "Our DFT code, HSE06 single point with band energies (9 atoms, 81 k-points, bands at 8 k-points): 83 s on 16 vCPUs (AMD EPYC).", "Our DFT code, r²SCAN single point with band energies (9 atoms, 192 k-points, bands at 4 k-points): 18 s on 4 vCPUs (Intel Xeon).", "Our DFT code, r²SCAN DFPT Γ-point phonons, permittivity and Born charges with their ground state (9 atoms, 144 k-points, further k-points of its own for the field's response): 22 s on 16 vCPUs (AMD EPYC).", "pydefect, finite-size charge corrections, 36 runs: 1 to 4 s each on 4 vCPUs, summing to 77 s.", "Its runs, timed or not, include those on the perfect crystal, and the semilocal search for the defect's structures."]}}